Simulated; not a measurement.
{"formula": "BaCdF4", "space_group": "Cmc2_1", "property": "band gap", "method": {"name": "HSE06, without phonons or spin–orbit coupling, but for the values that name the coupling", "program": "dft"}, "notes": ["HSE06's band edges were sought on its k-mesh, at points where the ground state's bands lie at or near their edges, and where its own levels pointed to a narrower gap. So a place that symmetry doesn't fix is usually taken from those bands, and is only rough.", "Coordinates of k are in the reciprocal axes of the conventional cell."], "structure": {"cell": {"a": 4.391, "b": 15.937, "c": 5.866}, "sites": [["Ba", "4a", 0, 0.1664, 0], ["Cd", "4a", 0, 0.416, 0.0436], ["F", "4a", 0, 0.0916, 0.5613], ["F", "4a", 0, 0.2979, 0.2575], ["F", "4a", 0, 0.322, 0.7676], ["F", "4a", 0, 0.4553, 0.4194]], "relaxed_in": "r²SCAN", "starting_structure": "a calculated one, made by putting other elements into a structure from the Materials Project or the Crystallography Open Database and relaxing it with the learned potential PET-OMat"}, "values": {"band_gap_eV": 5.95, "gap_type": "indirect", "valence_top_at": "near k = (0.5, 0.5, 0.28)", "conduction_bottom_at": "Γ", "least_direct_gap_eV": 6.3, "least_direct_gap_at": "Γ", "band_gap_with_spin_orbit_eV": 5.94}, "ground_state": {"method": "r²SCAN", "program": "dft", "energy_above_hull_meV_per_atom": 35, "band_gap_eV": 4.61, "magnetic_order": "none"}, "notes_on_the_results": {"notes": ["The gap with spin–orbit coupling is HSE06's, less the 0.01 eV that the coupling takes from the gap in r²SCAN on this structure."], "on_the_method": {"known_error": "In our tests on ten ionic halides to which it gave 4 to 6 eV, HSE06 was 1.1 to 2.6 eV narrower than the measured band gap."}}, "run_times": {"this_property": ["HSE06 single point with band energies (12 atoms, 36 k-points, bands at 2 k-points): 21 s on 16 vCPUs (Intel Xeon).", "r²SCAN+SOC single point with band energies (12 atoms, 48 k-points, with a search for the band edges over many further k-points): 63 s on 16 vCPUs (Intel Xeon).", "Together these used 22 vCPU-minutes.", "Of these, the runs added for a study of the band edges with spin–orbit coupling (methods run: r²SCAN+SOC) used 17 vCPU-minutes.", "A calculation may also rest on runs that weren't added for it."]}}